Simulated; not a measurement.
{"formula": "MnAu3In", "space_group": "P2_1/m", "property": "plasma frequency and Fermi velocity", "method": {"name": "r²SCAN", "program": "The DFT code and BoltzTraP2 26.3.1", "known_error": "In our tests on 28 metals, its plasma frequencies missed the measured ones by 13% in the median and were mostly too high, most of all in the magnets Fe and FeSn, at 1.7 and 2.6 times the measured."}, "notes": ["BoltzTraP2 interpolated the bands from 3173 irreducible k-points. The sums over the Fermi surface are at 300 K, without spin–orbit coupling. The plasma frequency is Drude's, unscreened. All electrons are taken to have one mean free path λ, which isn't calculated. Correlations that make electrons heavier are left out.", "These are the figures of the magnetic order that is given, and can change much with that order.", "The remaining notes are on the crystal's structure and ground state.", "r²SCAN can give a metal moments that are too large, or that the real one lacks, and can choose the wrong order."], "structure": {"cell": {"a": 4.973, "b": 4.922, "c": 7.726, "beta": 108.88}, "sites": [["Mn", "2e", 0.1223, 0.25, 0.2876], ["Au", "2e", 0.5273, 0.25, 0.109], ["Au", "2e", 0.7186, 0.25, 0.5026], ["Au", "2e", 0.9195, 0.25, 0.8994], ["In", "2e", 0.3158, 0.25, 0.7023]], "relaxed_in": "r²SCAN", "starting_structure": "a calculated one from the Alexandria database"}, "values": {"plasma_frequency_eV": 5.16, "rms_fermi_velocity_1e5_m_per_s": 8.43, "resistivity_times_mean_free_path_1e-16_ohm_m2": 16.6, "lowest_plasma_frequency_eV": 2.93, "highest_plasma_frequency_eV": 6.2, "resistivity_times_mean_free_path_along_best_axis_1e-16_ohm_m2": 11.9, "resistivity_times_mean_free_path_along_worst_axis_1e-16_ohm_m2": 44.5}, "ground_state": {"method": "r²SCAN", "program": "dft", "energy_above_hull_meV_per_atom": 47, "magnetic_order": "antiferromagnetic"}, "notes_on_the_results": {"notes": ["The plasma frequency is 6.20 eV along b, 5.72 along a and 2.93 normal to the ab plane, with a root mean square of 5.16. On their own k-mesh, these sums have 0.26 states per eV and atom at the Fermi level.", "The resistivity times λ is 11.9 × 10⁻¹⁶ Ω m² along b, 13.6 along a and 44.5 normal to the ab plane, with a harmonic mean of 16.6.", "The remaining notes are on the crystal's structure and ground state.", "Against the structure on which the magnetic orders were first compared, the lowest one's relaxation shifts atoms by up to 0.04 Å."]}, "run_times": {"this_property": ["r²SCAN single point with band energies, 29 runs (20 atoms, 240 k-points, spin-polarised): from 47 s (bands at 60 k-points) to 3.3 min (bands at 230 k-points) on 16 vCPUs, summing to 48 min.", "BoltzTraP2, band interpolation and Boltzmann transport, 4 runs (20 atoms): from 8 s (18 bands, 60 irreducible k-points) to 14 s (20 bands, 1,150 irreducible k-points) on 4 vCPUs (Intel Xeon), summing to 45 s.", "BoltzTraP2, band interpolation and Boltzmann transport (20 atoms, 20 bands, 3,173 irreducible k-points): 1.7 min on 32 vCPUs (AMD EPYC).", "Together these used 14 vCPU-hours."]}}